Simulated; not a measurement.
{"formula": "GaTiSbO6", "space_group": "P4_2nm", "property": "Bader charges", "method": {"name": "r²SCAN, with Bader's analysis of the density", "program": "our DFT code", "known_error": "In our tests on over 100 crystals, our DFT code's and VASP's mean charges of an element differed by 0.01 e in the median, and by about 0.3 e at most, in perchlorates, where our DFT code's match a calculation with all the electrons."}, "notes": ["A Bader charge is not an oxidation state: in a salt it's usually smaller, and in an alloy it also counts how the atoms share the space.", "Our own script averages the atoms' charges, and gives any maximum of the density on a bond between two like atoms of a non-metal or metalloid to those atoms.", "The values leave out spin–orbit coupling.", "The remaining notes are on the crystal's structure and ground state.", "The gap in r²SCAN is typically 20 to 30% too narrow, by our tests."], "values": {"mean_charges_e": {"Ga": 2.06, "Ti": 2.41, "Sb": 3.11, "O": -1.26}, "mean_basin_volumes_Å3": {"Ga": 7.0, "Ti": 6.8, "Sb": 8.8, "O": 12.2}}, "structure": {"cell": {"a": 4.601, "c": 9.058}, "sites": [["Ga", "2a", 0, 0, 0], ["Ti", "2a", 0, 0, 0.3315], ["Sb", "2a", 0, 0, 0.6673], ["O", "4c", 0.1945, 0.1945, 0.1687], ["O", "4c", 0.1947, 0.1947, 0.4989], ["O", "4c", 0.197, 0.197, 0.8333]], "relaxed_in": "r²SCAN", "starting_structure": "a calculated one from the Alexandria database"}, "ground_state": {"method": "r²SCAN", "program": "our DFT code", "energy_above_hull_meV_per_atom": 12, "magnetic_order": "none"}, "run_times": {"this_property": ["Our DFT code, r²SCAN single point with Bader charges (18 atoms, 192 k-points): 23 s on 4 vCPUs (AMD EPYC)."]}}